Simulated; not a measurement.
{"formula": "Li4Sc3PuSe8", "space_group": "R-3m", "property": "Bader charges", "method": {"name": "r²SCAN, with Bader's analysis of the density", "program": "our DFT code", "known_error": "In our tests on over 100 crystals, our DFT code's and VASP's mean charges of an element differed by 0.01 e in the median, and by about 0.3 e at most, in perchlorates, where our DFT code's match a calculation with all the electrons."}, "notes": ["A Bader charge is not an oxidation state: in a salt it's usually smaller, and in an alloy it also counts how the atoms share the space.", "Our own script averages the atoms' charges, and gives any maximum of the density on a bond between two like atoms of a non-metal or metalloid to those atoms.", "The values leave out spin–orbit coupling.", "The remaining notes are on the crystal's structure and ground state.", "A partly filled 5f shell has several states in r²SCAN, and a calculation can end in one that is up to 0.1 eV per atom above the lowest, with another gap and another ranking of the magnetic orders.", "r²SCAN puts the filled 5f levels of plutonium too high and the empty ones too low, so the real gap may be much wider than r²SCAN's.", "With spin–orbit coupling a gap in r²SCAN is usually too narrow, so it needn't be nearer the real one than the gap without.", "r²SCAN can choose the wrong magnetic order, or give one to a crystal that really has none."], "caution": "The crystal's structure or ground state is in some doubt; see the notes after the results.", "values": {"mean_charges_e": {"Li": 0.91, "Sc": 1.81, "Pu": 1.7, "Se": -1.35}, "mean_basin_volumes_Å3": {"Li": 4.0, "Sc": 10.9, "Pu": 20.3, "Se": 34.6}}, "structure": {"cell": {"a": 7.886, "c": 19.246}, "sites": [["Li", "3a", 0, 0, 0], ["Li", "9e", 0.5, 0, 0], ["Sc", "9d", 0.5, 0, 0.5], ["Pu", "3b", 0, 0, 0.5], ["Se", "6c", 0, 0, 0.2464], ["Se", "18h", 0.1589, 0.8411, 0.0846]], "relaxed_in": "r²SCAN", "starting_structure": "a calculated one from the Alexandria database"}, "ground_state": {"method": "r²SCAN", "program": "our DFT code", "energy_above_hull_meV_per_atom": 15, "magnetic_order": "ferromagnetic", "kind_of_order_is_decided_in_this_method": false}, "notes_on_the_results": {"notes": ["The remaining notes are on the crystal's structure and ground state.", "The ground state's moments on plutonium are the spins alone, without the orbital moments that spin–orbit coupling brings. The real moments on plutonium, and their order, may be quite different, or they may vanish.", "The magnetic order is undecided, since the lowest states are too close to rank with confidence."]}, "run_times": {"this_property": ["Our DFT code, r²SCAN single point with Bader charges (16 atoms, 120 k-points, spin-polarised): 2.0 min on 16 vCPUs (Intel Xeon)."]}}